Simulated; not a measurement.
{"formula": "Sn2OClF", "space_group": "Cmme", "property": "refractive index and optical absorption", "method": {"name": "r²SCAN by independent particles, moved to HSE06's gap, without excitons, local fields, phonons or spin–orbit coupling", "program": "dft", "known_error": "In our tests on 54 crystals with direct gaps over 1.2 eV, it missed the refractive index measured below the gap by 3% on average, while Abbe numbers were about a quarter too high, and absorption near the edge was often only half the measured."}, "notes": ["The onsets share the error of HSE06's gap. In our tests on 31 oxides and halides of Zn, Cd, Ga, In, Ge, Sn or Sb, HSE06's gap was nearly always narrower than the measured one, by 0.55 eV on average.", "The remaining notes are on the crystal's structure and ground state.", "The gap in r²SCAN is typically 20 to 30% too narrow, by our tests."], "structure": {"cell": {"a": 5.621, "b": 12.229, "c": 5.664}, "sites": [["Sn", "8m", 0, 0.1023, 0.217], ["O", "4a", 0.25, 0, 0], ["Cl", "4g", 0, 0.25, 0.7882], ["F", "4b", 0.25, 0, 0.5]], "relaxed_in": "r²SCAN", "starting_structure": "a calculated one, made by putting other elements into a structure from the Materials Project or the Crystallography Open Database and relaxing it with the learned potential PET-OMat"}, "values": {"refractive_index_at_long_wavelengths": 2.25, "electronic_permittivity": 5.07, "refractive_index_at_589_nm": 2.38, "refractive_index_at_589_nm_by_polarisation": {"along a": 2.37, "along b": 2.42, "along c": 2.34}, "birefringence_at_long_wavelengths": 0.032, "birefringence_at_589_nm": 0.074, "abbe_number": null, "onset_of_direct_absorption_at_1_per_μm_eV": 2.75, "onset_above_band_gap_eV": 0.06, "onset_of_direct_absorption_at_10_per_μm_eV": 3.88, "direct_absorption_at_589_nm_per_μm": 0, "efficiency_of_an_ideal_solar_cell_0.5_μm_thick_by_direct_absorption_percent": 7.4}, "ground_state": {"method": "r²SCAN", "program": "dft", "energy_above_hull_meV_per_atom": 39, "magnetic_order": "none"}, "notes_on_the_results": {"notes": ["Every transition is moved up by 0.47 eV, which makes the least direct gap 2.71 eV, as in HSE06. The band gap in HSE06 is 2.69 eV, and without phonons nothing is absorbed between the two.", "The transition across r²SCAN's least direct gap, at Γ, is allowed: its Kane energy 2|p|²/m is 2.09 eV, as a mean over polarisations (0.00 along a, 6.3 along b and 0.00 along c).", "Some polarisation reaches 1 per μm at 2.71 eV, and at 3.78 eV all of them do, a spread of 1.07 eV. By axis, it is first reached at 3.78 eV along a, 2.71 eV along b and 3.73 eV along c.", "Up to 10 eV, the mean ε₂, smoothed by 0.1 eV, has peaks of 5.9 at 5.2 eV and 9.4 at 6.7 eV.", "The mean index rises by 0.1183 from 656 to 486 nm, for an Abbe number of 11.6, which doesn't count, since the crystal absorbs at or near those wavelengths.", "Sunlight (AM1.5G) offers 4.1 mA/cm² above the band gap of 2.69 eV, of which a film 500 nm thick on a mirror, with no reflection at its front, absorbs 3.4. With only the radiative loss of a perfect absorber with that gap, a film's efficiency would be 7.4%."]}, "run_times": {"this_property": ["HSE06 single point with band energies (10 atoms, 48 k-points, bands at 3 k-points): 17 s on 16 vCPUs (Intel Xeon).", "r²SCAN single point with independent-particle optics (10 atoms, 96 k-points, 48-point k-mesh for the optics, 87 bands, k·p interpolation between the k-points): 34 s on 4 vCPUs (Intel Xeon).", "r²SCAN single point with independent-particle optics (10 atoms, 96 k-points, 1 k-point for the optics, 17 empty bands): 13 s on 4 vCPUs (Intel Xeon).", "Together these used 7.7 vCPU-minutes."]}}